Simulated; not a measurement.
{"material": "amorphous Sn₇Te₆₂S₃₁", "nominal_atomic_percent": {"S": 31.0, "Sn": 7.0, "Te": 62.0}, "how_its_cells_were_made": "A learned potential (a NEP) cooled 6 melts of about 100 atoms (starting temperature 1200 K) at 0.7 K/ps, under 0.3 GPa, and another, PET-MAD, annealed them. VASP, in r²SCAN+rVV10 without spin, then relaxed each glass's atoms and volume at 0 K. The melts were cooled under a load, which was chosen to bring six trial glasses near their measured densities. So fast a quench leaves more disorder than a real glass has, and the composition may really crystallise or unmix.", "cell": "Number 6 of 6. One cell's values scatter about the glass's.", "atoms_in_the_cell": {"S": 31, "Sn": 7, "Te": 62}, "structure": {"method": "A learned potential's quench, last relaxed in r²SCAN+rVV10 by our DFT code.", "cubic_cell_side_angstrom": 14.811, "positions_angstrom": {"S": [[3.79, 2.37, 0.36], [4.15, 0.15, 3.49], [13.69, 3.75, 5.01], [10.58, 3.11, 10.02], [9.12, 5.66, 12.46], [11.25, 9.27, 12.05], [0.41, 0.61, 2.38], [9.84, 3.03, 0.61], [2.48, 3.61, 3.74], [13.63, 10.85, 5.36], [5.26, 11.12, 10.98], [2.23, 13.74, 8.6], [3.95, 8.64, 8.3], [14.46, 1.53, 7.76], [2.51, 11.19, 5.87], [2.34, 12.03, 2.48], [2.61, 8.38, 12.19], [4.02, 11.77, 1.3], [7.23, 10.66, 10.53], [13.18, 13.33, 12.74], [14.03, 10.36, 1.32], [6.29, 7.37, 11.41], [6.89, 4.99, 0.41], [11.14, 13.79, 4.59], [9.39, 5.86, 3.57], [6.12, 2.85, 12.62], [11.19, 2.25, 3.23], [8.92, 0.63, 6.28], [12.2, 13.42, 2.84], [7.35, 2.57, 3.59], [10.43, 9.97, 3.51]], "Sn": [[12.58, 11.03, 3.18], [2.56, 1.64, 2.32], [8.31, 3.61, 13.53], [8.41, 4.25, 2.13], [9.34, 0.74, 3.81], [4.43, 8.78, 10.66], [10.01, 5.5, 10.11]], "Te": [[2.47, 5.02, 11.89], [12.16, 5.39, 13.16], [13.16, 8.53, 5.96], [7.59, 4.2, 5.73], [7.78, 9.08, 12.34], [3.08, 11.37, 8.28], [10.04, 14.47, 14.46], [14.56, 13.49, 10.78], [6.69, 10.03, 7.05], [12.04, 6.08, 2.8], [8.18, 13.8, 1.94], [3.19, 0.05, 5.71], [11.71, 7.37, 0.32], [8.44, 11.96, 6.19], [3.37, 3.94, 7.63], [5.87, 1.11, 0.95], [4.48, 5.15, 9.9], [4.7, 6.0, 2.81], [9.84, 7.46, 6.94], [7.8, 6.01, 8.17], [12.66, 1.54, 5.04], [2.22, 11.9, 12.51], [11.52, 10.76, 8.26], [0.54, 6.98, 5.34], [4.06, 0.17, 9.71], [4.1, 7.5, 4.98], [0.0, 5.65, 14.05], [8.83, 7.83, 0.6], [6.6, 12.04, 14.2], [12.6, 14.61, 8.92], [10.74, 1.92, 7.18], [11.94, 5.59, 7.49], [6.82, 8.25, 4.92], [1.63, 2.42, 11.73], [6.42, 2.66, 10.25], [3.39, 9.85, 14.09], [6.11, 13.94, 8.17], [9.63, 10.39, 1.22], [13.64, 9.33, 11.77], [1.22, 9.83, 2.57], [14.75, 3.51, 1.04], [1.11, 2.54, 5.47], [1.08, 13.05, 5.44], [5.63, 8.11, 1.09], [5.7, 2.56, 6.93], [14.4, 3.8, 8.61], [8.02, 0.23, 10.02], [0.13, 6.67, 2.59], [5.66, 14.51, 13.32], [6.62, 13.21, 4.52], [0.56, 10.55, 9.47], [10.55, 12.81, 9.8], [13.76, 2.89, 11.2], [13.28, 1.78, 14.21], [2.65, 14.22, 13.88], [10.28, 8.72, 9.79], [1.11, 7.73, 8.86], [5.56, 10.31, 2.77], [10.02, 1.65, 12.02], [14.51, 14.17, 14.8], [13.36, 7.15, 9.84], [9.07, 12.32, 13.0]]}}, "density": {"method": "The volume that VASP's r²SCAN+rVV10 gave after the learned potential's quench.", "known_error": "It was about 4% under the measured density in 32 chalcogenide glasses and films.", "g_per_cm3": 4.98}, "thermal_conductivity": {"method": "Calculated by the harmonic theory of Allen and Feldman, in r²SCAN+rVV10 without spin, by our plane-wave PAW DFT code. That relaxed the cell's atoms again at its volume, to 0.003 eV/Å, and found its force constants by perturbation theory, at 300 eV and Γ. They were interpolated to 4×4×4 wavevectors. The long-ranged forces of the Born charges are left out in this cell, where the filled and empty levels at that k-point, which may be a defect's, lie within 0.5 eV, and the levels there are smeared by 0.05 eV. A mode's diffusivity sums its couplings to the others by the heat flux, and we gave that sum's delta function a Gaussian's standard deviation of 0.32 meV, which is four spacings of the lower half of the modes. The modes have Bose–Einstein statistics, and the structure is frozen at every temperature. Anharmonicity, the long free paths of sound waves, any electrons' heat and a film's interfaces are left out.", "known_error": "It usually reads low, and it failed its check on changes. For about 35 chalcogenide glasses and films at room temperature, it gave a median of about 0.75 of the measured value, and 0.6 to 1.15 for eight in ten. Most bulk selenides read about 0.7, as did Ge₂Sb₂Te₅, the best-measured film, while one laboratory's films and two Te-rich glasses mostly read high. It followed the changes among bulk Ge–Ga–Se glasses, but among like tellurides it did worse than assuming none. Other temperatures are unchecked, and many such glasses soften or crystallise below 600 K.", "at_300_k_w_per_m_k": 0.144, "along_x_y_and_z_at_300_k_w_per_m_k": [0.144, 0.138, 0.151], "by_temperature_w_per_m_k": {"100 K": 0.135, "150 K": 0.141, "200 K": 0.143, "250 K": 0.144, "300 K": 0.144, "400 K": 0.145, "500 K": 0.145, "600 K": 0.145}}, "run_times": ["r²SCAN+rVV10 relaxation, perturbation theory and Allen–Feldman sums in our DFT code (100 atoms): 992 s on 16 vCPUs (AMD EPYC)."]}